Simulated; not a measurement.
{"formula": "CsOs2O6", "space_group": "Fd-3m", "property": "sound speeds, the Debye temperature, and rough estimates of the thermal conductivity", "method": {"name": "Christoffel's equation for sound, starting from the crystal as relaxed in rev-vdW-DF2", "program": "VASP 6.6.1", "run_in": "rev-vdW-DF2", "by_quantity": ["Debye temperature, longitudinal speed of sound, transverse speed of sound: rev-vdW-DF2, from the elastic constants"], "in_general": "The elastic constants, from strained cells in the ground state's own method, give the speeds and the Debye temperature. Cahill's model gives the conductivity of a glass, and Slack's formula a rough one for the crystal, with no scattering calculated and the anharmonicity guessed from Poisson's ratio. In our test on 51 measured crystals, with r²SCAN's elastic constants, Slack's was typically off by a factor of 2.6, either way. The ground state's own program gives the stresses. Our own scripts fit the elastic constants to them, and apply the published formulas."}, "structure": {"origin_choice": 2, "cell": {"a": 10.191}, "sites": [["Cs", "8a", 0.125, 0.125, 0.125], ["Os", "16d", 0.5, 0.5, 0.5], ["O", "48f", 0.4356, 0.125, 0.125]], "relaxed_in": "rev-vdW-DF2", "starting_structure": "a calculated one from the Materials Project"}, "values": {"longitudinal_sound_speed_of_a_polycrystal_in_km/s": 5.77, "shear_sound_speed_of_a_polycrystal_in_km/s": 3.35, "Debye_mean_of_the_sound_speeds_in_km/s": 3.71, "highest_sound_speed_in_any_direction_in_km/s": 5.92, "lowest_sound_speed_in_any_direction_in_km/s": 3.09, "acoustic_impedance_of_a_polycrystal_in_MRayl": 44.2, "Debye_temperature_from_the_elastic_constants_in_K": 451, "least_lattice_thermal_conductivity_at_300_K_by_Cahill's_model_in_W/(m_K)": 1.01, "lattice_thermal_conductivity_at_300_K_by_Slack's_formula_in_W/(m_K)": null}, "notes_on_the_results": {"notes": ["Sound, from the elastic constants by VASP's rev-vdW-DF2: in a polycrystal 5.77 km/s lengthwise and 3.35 in shear, from a bulk modulus of 140 GPa, a shear modulus of 86.0 GPa and a density of 7.65 g/cm³. Its acoustic impedance is 44.2 MRayl.", "The three waves' speeds in km/s are 5.58, 3.54 and 3.54 along a. Over all directions they range from 3.09 to 5.92.", "Debye temperature: 451 K, from a mean speed of 3.71 km/s, which is over the single crystal's directions and weights the slowest waves most.", "Cahill's model gives 1.01 W/(m K) at 300 K for the conductivity that its lattice would have as a glass, which is roughly the least that it could have.", "In rev-vdW-DF2 it is a metal, whose electrons carry and scatter heat, so Slack's estimate is left out."]}, "run_times": {"this_calculation": ["The learned potential PET-OMat, finite-difference Hessian to precondition DFT's relaxation, 2 runs (18 atoms): 10 to 11 s each on 4 vCPUs (AMD EPYC).", "VASP, rev-vdW-DF2 relaxation in a fixed cell for the elastic constants, 2 runs (18 atoms, 8×8×8 k-mesh, 4 steps): 12 to 17 min each on 32 vCPUs (AMD EPYC).", "Together these used 15 vCPU-hours."]}}